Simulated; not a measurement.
{"formula": "PaRhSbH", "space_group": "P3m1", "property": "effective masses", "method": {"name": "r²SCAN without spin–orbit coupling or phonons, as the bare bands' conductivity masses, averaged over each edge's carriers at 300 K", "program": "The DFT code and BoltzTraP2 26.3.1", "known_error": "We have no test on f bands, whose masses depend strongly on the functional."}, "notes": ["A carrier's mass is the harmonic mean over directions.", "The distance to the next band is the least at one k-point, among the states within 0.1 eV of the edge.", "In reality an actinide's 5f bands are much changed by spin–orbit coupling and by correlation, which are left out, so the figures for any edge that is made of them are only a rough guide.", "Coordinates of k are in the reciprocal axes of the conventional cell.", "The remaining notes are on the crystal's structure and ground state.", "Few compounds of Pa have been made, so a missing competing phase is likelier than usual.", "The ground state's two gaps alone don't show whether spin–orbit coupling has inverted the bands.", "With spin–orbit coupling a gap in r²SCAN is usually too narrow, unless the bands are inverted, so it needn't be nearer the real one than the gap without."], "caution": "Some of these results are doubtful; see the notes after them.", "structure": {"cell": {"a": 4.363, "c": 4.201}, "sites": [["Pa", "1a", 0, 0, 0], ["Rh", "1b", "1/3", "2/3", 0.3538], ["Sb", "1c", "2/3", "1/3", 0.5351], ["H", "1b", "1/3", "2/3", 0.9555]], "relaxed_in": "r²SCAN", "starting_structure": "a calculated one from the Alexandria database"}, "values": {"electron_mass_mₑ": 2.6, "electron_masses_by_direction_mₑ": {"in the ab plane": 2.1, "along c": 4.1}, "electron_density_of_states_mass_mₑ": 9.0, "effective_density_of_conduction_states_at_300_K_per_cm3": 6.8e+20, "conduction_bottom_at": "near k = (0.13, 0.11, 0.02)", "distance_to_the_next_conduction_band_eV": 0.08, "hole_mass_mₑ": 1.3, "hole_masses_by_direction_mₑ": {"in the ab plane": 1.6, "along c": 1.0}, "hole_density_of_states_mass_mₑ": 3.3, "effective_density_of_valence_states_at_300_K_per_cm3": 1.5e+20, "valence_top_at": "M", "distance_to_the_next_valence_band_eV": 0.83}, "ground_state": {"method": "r²SCAN", "program": "dft", "energy_above_hull_meV_per_atom": 5, "magnetic_order": "none"}, "notes_on_the_results": {"notes": ["Spin–orbit coupling may invert these bands, which would make these masses false.", "The remaining notes are on the crystal's structure and ground state.", "In r²SCAN, a gap as narrow as this crystal's is often half the real one, or less."]}, "run_times": {"this_property": ["r²SCAN single point with band energies, 6 runs (4 atoms, 384 k-points): from 4 s (bands at 1 k-point) to 8 s (bands at 320 k-points) on 4 vCPUs (AMD EPYC), summing to 37 s.", "BoltzTraP2, band interpolation and Boltzmann transport (4 atoms, 6 bands, 593 irreducible k-points): 12 s on 4 vCPUs (AMD EPYC).", "Together these used 3.3 vCPU-minutes."]}}